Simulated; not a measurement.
{"material": "amorphous SiO₂/largely crystalline HfO₂ with an oxide layer of 75% Ta and 25% V", "family": "dipole layers between amorphous silica and largely crystalline hafnia", "design": {"dopant": "Ta", "codopant": "V", "share": 25}, "added_cations_1e14_per_cm2": {"Ta": 5.44, "V": 1.81}, "method": "Learned potentials made this structure. NEP89 quenched the two films, and PET-MAD relaxed them, and then, with every mass set to 25 u, melted the middle of the stack at 5000 K, held it at 3200 K for 4.5 ps, cooled it to 1400 K in 9 ps and then to 100 K, and relaxed it. r²SCAN at 500 eV (PAW, Γ point, dipole correction) then relaxed it for up to 12 steps, towards 0.12 eV/Å. Atoms tagged 0 stayed where the potentials put them, and those tagged 2 moved as one body. The undoped stacks' and crystalline oxides' values were calculated beforehand in the DFT code, with the same PAW files. A threshold shift is the vacuum step of a blank, which is the same stack with a layer of HfO₂, less this stack's.", "check_against_measurements": "This method missed its check: for six elements, differences between mean shifts were 0.32 V off, where 0.25 was allowed and predicting no change gives 0.44. That supports a large change's direction, and not its size. The other quantities are unchecked. No measured shift was compared for V.", "limits": "There is no silicon channel, gate metal or fixed charge, and the layer was put at the interface by hand. The potentials have no explicit long-range electrostatics. PET-MAD's energies favour large dipoles more than r²SCAN's do, so it probably exaggerates differences between layers. The slab's free faces can set its gap. The melt's height is fixed by an assumed volume for each oxide, which the added thickness mostly repeats.", "note": "This is one small glass. Its step scatters from glass to glass by 0.6 to 1.2 V, depending on the layer, so only the mean of many is a prediction. A state's shares are as the DFT code divides it among the atoms, and another division would give other shares.", "zero_of_the_shifts": "The blank only adds HfO₂ to HfO₂, which should shift nothing, yet its vacuum step lies 0.26 ± 0.05 V from that of the stack with no layer, for an unknown cause. So the zero of these shifts is unsure by about that much, and those from the blank were mostly more negative than the measured ones. This layer's mean shift is negative from the blank and positive from the stack with no layer, so the calculation doesn't show which way it moves a threshold.", "threshold_shift_of_all_cells_V": {"mean": -0.199, "standard_error": 0.051, "cells": 126, "mean_from_the_stack_with_no_layer": 0.058}, "r2SCAN": {"vacuum_step_hafnia_less_silica_eV": -0.935, "slab_gap_eV": 2.013, "highest_filled_state_shares": {"O": 0.95, "Si": 0.0, "Hf": 0.02, "V": 0.0, "Ta": 0.02}, "lowest_empty_state_shares": {"O": 0.26, "Si": 0.01, "Hf": 0.0, "V": 0.72, "Ta": 0.01}, "threshold_shift_V": -0.615, "largest_force_left_eV_per_angstrom": 0.097, "dopants": {"Ta": {"effective_coordination_number": 5.56, "oxygen_bond_angstrom": 1.969, "share_of_its_oxygens_on_Si": 0.19, "share_of_its_oxygens_on_Hf": 0.7}, "V": {"effective_coordination_number": 3.66, "oxygen_bond_angstrom": 1.699, "share_of_its_oxygens_on_Si": 0.43, "share_of_its_oxygens_on_Hf": 0.14}}, "Si_O_Si_bridges": 42, "oxygens_on_one_Si": 12, "O_O_bonds": 0}, "structure_from_the_learned_potentials": {"cell_angstrom": [10.5, 10.5, 30.0], "elements": "O O Si O O O O O O O Si O O O Si Si O O Si Si O O Si Si O O Si O Si Si O Si Si Si Si Si O Si Si O Si O Si O O O O O Si O O O O O O Si O O O O O O O Si O O Si O O O O O Hf O O Hf O O O O O Hf Hf Hf O Hf O O O O Hf O O O Hf O O Hf Hf O O O O O O O Hf O O O Hf Hf Hf O O O O O O O O Hf O O O Hf Hf Hf O Hf O Hf O O Hf O O O O Hf Hf Hf O O V Ta O Ta Ta O O Ta O O O O O Ta O O O O O O Ta O V O O O O O", "tags": "0101110100101101000010010111110001110000000001010000111101111101111110002112122122111122222122111122112112122111211221212211211212222112112212211111111111111111111111111111", "positions_angstrom": [[8.918, 8.432, 8.408], [3.04, 0.145, 12.247], [9.775, 1.052, 7.175], [8.274, 10.302, 10.06], [9.812, 8.014, 10.66], [6.036, 0.044, 11.176], [4.837, 8.443, 8.006], [1.682, 8.423, 11.711], [6.283, 1.078, 8.622], [0.777, 1.049, 6.587], [6.36, 9.08, 11.827], [5.702, 6.305, 5.578], [0.86, 0.16, 10.808], [4.998, 6.605, 9.994], [7.134, 6.383, 6.45], [2.717, 0.798, 13.68], [3.78, 4.45, 5.323], [2.109, 9.531, 5.462], [1.842, 8.138, 6.304], [5.511, 2.351, 7.977], [7.234, 9.185, 13.239], [2.535, 3.349, 7.277], [4.111, 5.93, 5.974], [8.646, 3.36, 10.451], [6.579, 3.515, 7.754], [2.121, 2.281, 13.726], [0.401, 1.46, 9.973], [3.273, 6.174, 11.778], [0.14, 8.073, 12.027], [8.552, 8.708, 9.938], [4.159, 5.885, 7.598], [8.142, 3.76, 7.476], [2.794, 3.078, 8.846], [9.012, 4.594, 15.433], [2.651, 4.698, 11.45], [0.428, 5.256, 13.339], [8.94, 2.442, 6.875], [2.239, 0.499, 6.161], [9.228, 8.556, 6.818], [8.087, 7.658, 6.048], [5.133, 6.892, 8.441], [8.111, 5.044, 6.451], [3.501, 2.99, 6.012], [4.367, 2.756, 9.045], [4.866, 2.257, 6.502], [10.072, 2.609, 10.75], [2.849, 6.98, 5.655], [3.668, 3.735, 12.275], [3.508, 9.333, 8.336], [3.264, 0.193, 7.442], [6.653, 6.576, 7.992], [2.259, 8.384, 7.873], [7.226, 8.172, 10.747], [1.134, 4.652, 12.024], [9.612, 4.369, 13.883], [2.23, 9.84, 11.124], [0.204, 7.961, 6.36], [2.569, 4.349, 9.866], [7.465, 2.243, 10.566], [5.881, 5.934, 12.466], [4.966, 8.287, 12.045], [4.178, 1.17, 14.344], [8.663, 4.085, 8.987], [6.991, 0.792, 10.082], [3.272, 9.647, 9.896], [8.248, 4.431, 11.572], [4.774, 6.734, 11.586], [1.8, 1.952, 9.359], [8.021, 3.457, 15.957], [9.102, 10.183, 6.566], [2.8, 1.732, 5.23], [9.939, 0.973, 8.795], [10.312, 8.014, 24.344], [5.047, 10.379, 21.026], [5.184, 2.196, 17.315], [6.811, 2.766, 24.346], [1.658, 2.749, 20.405], [1.564, 4.06, 24.718], [3.312, 1.291, 22.956], [3.208, 7.91, 18.919], [10.31, 9.266, 22.76], [3.312, 2.765, 24.344], [6.522, 3.635, 17.356], [10.404, 9.11, 20.591], [8.51, 2.646, 21.032], [10.227, 3.825, 20.612], [8.562, 1.621, 24.77], [3.312, 6.542, 22.958], [6.813, 6.541, 22.958], [8.56, 9.31, 24.718], [8.562, 5.429, 23.245], [10.024, 2.495, 19.041], [10.313, 6.544, 22.954], [1.561, 1.619, 24.768], [3.349, 3.789, 20.731], [3.391, 4.035, 15.505], [10.284, 0.019, 19.151], [8.563, 1.162, 19.637], [3.312, 8.015, 24.345], [5.061, 1.619, 24.77], [10.492, 7.674, 18.953], [10.436, 5.315, 19.208], [10.311, 1.292, 22.957], [3.22, 5.388, 19.471], [4.885, 7.918, 20.812], [5.062, 6.869, 24.77], [6.533, 6.829, 16.146], [6.811, 9.265, 22.761], [10.311, 4.016, 22.764], [4.936, 7.967, 15.509], [6.802, 8.884, 20.688], [1.317, 1.512, 18.757], [6.813, 8.014, 24.345], [1.536, 10.389, 21.164], [3.111, 0.496, 19.192], [5.058, 4.06, 24.718], [8.558, 4.061, 24.72], [1.636, 7.876, 20.822], [6.812, 1.292, 22.958], [5.884, 3.405, 13.787], [8.564, 6.869, 24.77], [5.062, 0.179, 23.245], [6.812, 6.902, 19.8], [1.443, 5.242, 21.118], [3.311, 4.015, 22.76], [5.195, 1.052, 18.925], [6.894, 3.948, 20.491], [1.56, 0.18, 23.243], [5.124, 5.159, 21.186], [5.061, 5.43, 23.246], [5.061, 9.309, 24.718], [8.56, 0.18, 23.245], [6.811, 4.014, 22.762], [8.695, 0.938, 13.837], [3.255, 9.395, 20.605], [1.56, 9.31, 24.716], [2.019, 8.692, 16.508], [8.578, 5.218, 21.085], [3.312, 9.264, 22.761], [10.312, 2.765, 24.346], [7.191, 4.725, 13.189], [1.561, 5.43, 23.246], [1.56, 6.869, 24.77], [0.937, 0.629, 16.812], [0.878, 9.812, 15.853], [3.918, 8.437, 17.034], [10.416, 6.761, 12.931], [4.0, 3.081, 14.044], [1.694, 4.603, 16.396], [8.068, 7.056, 17.475], [1.986, 6.064, 17.455], [1.507, 6.493, 19.478], [7.959, 5.838, 14.874], [8.698, 7.941, 20.592], [8.591, 10.357, 21.172], [4.702, 9.958, 17.492], [10.242, 4.786, 16.424], [8.698, 6.468, 19.157], [1.781, 3.093, 17.533], [1.711, 10.221, 14.4], [6.916, 10.265, 19.187], [9.985, 9.371, 12.79], [1.435, 5.336, 14.572], [5.804, 5.115, 16.219], [4.901, 6.436, 19.546], [5.611, 4.706, 18.887], [8.779, 9.871, 13.906], [6.995, 2.337, 19.04], [7.995, 4.672, 18.769], [9.676, 9.403, 15.446], [4.822, 2.568, 20.357], [5.286, 7.196, 17.797]]}, "structure_after_r2SCAN": {"cell_angstrom": [10.5, 10.5, 30.0], "elements": "O O Si O O O O O O O Si O O O Si Si O O Si Si O O Si Si O O Si O Si Si O Si Si Si Si Si O Si Si O Si O Si O O O O O Si O O O O O O Si O O O O O O O Si O O Si O O O O O Hf O O Hf O O O O O Hf Hf Hf O Hf O O O O Hf O O O Hf O O Hf Hf O O O O O O O Hf O O O Hf Hf Hf O O O O O O O O Hf O O O Hf Hf Hf O Hf O Hf O O Hf O O O O Hf Hf Hf O O V Ta O Ta Ta O O Ta O O O O O Ta O O O O O O Ta O V O O O O O", "tags": "0101110100101101000010010111110001110000000001010000111101111101111110002112122122111122222122111122112112122111211221212211211212222112112212211111111111111111111111111111", "positions_angstrom": [[8.918, 8.432, 8.408], [3.043, 0.197, 12.236], [9.775, 1.052, 7.175], [8.263, 10.315, 10.049], [9.807, 8.047, 10.66], [6.028, 0.06, 11.18], [4.837, 8.443, 8.006], [1.673, 8.473, 11.73], [6.283, 1.078, 8.622], [0.777, 1.049, 6.587], [6.35, 9.094, 11.827], [5.702, 6.305, 5.578], [0.858, 0.188, 10.813], [5.016, 6.607, 9.994], [7.134, 6.383, 6.45], [2.682, 0.868, 13.655], [3.78, 4.45, 5.323], [2.109, 9.531, 5.462], [1.842, 8.138, 6.304], [5.511, 2.351, 7.977], [7.217, 9.19, 13.241], [2.535, 3.349, 7.277], [4.111, 5.93, 5.974], [8.626, 3.374, 10.459], [6.579, 3.515, 7.754], [2.088, 2.354, 13.663], [0.39, 1.479, 9.975], [3.246, 6.226, 11.737], [0.122, 8.144, 12.029], [8.542, 8.722, 9.933], [4.159, 5.885, 7.598], [8.142, 3.76, 7.476], [2.794, 3.078, 8.846], [8.99, 4.767, 15.388], [2.625, 4.746, 11.423], [0.412, 5.336, 13.302], [8.94, 2.442, 6.875], [2.239, 0.499, 6.161], [9.228, 8.556, 6.818], [8.087, 7.658, 6.048], [5.133, 6.892, 8.441], [8.111, 5.044, 6.451], [3.501, 2.99, 6.012], [4.367, 2.756, 9.045], [4.866, 2.257, 6.502], [10.054, 2.623, 10.754], [2.849, 6.98, 5.655], [3.634, 3.8, 12.269], [3.508, 9.333, 8.336], [3.264, 0.193, 7.442], [6.653, 6.576, 7.992], [2.259, 8.384, 7.873], [7.212, 8.194, 10.738], [1.096, 4.734, 11.973], [9.596, 4.465, 13.855], [2.232, 9.875, 11.126], [0.204, 7.961, 6.36], [2.561, 4.363, 9.846], [7.454, 2.252, 10.561], [5.856, 5.953, 12.479], [4.954, 8.305, 12.036], [4.115, 1.223, 14.372], [8.663, 4.085, 8.987], [6.981, 0.802, 10.084], [3.264, 9.653, 9.894], [8.199, 4.43, 11.587], [4.763, 6.751, 11.582], [1.792, 1.962, 9.359], [7.958, 3.649, 15.875], [9.102, 10.183, 6.566], [2.8, 1.732, 5.23], [9.939, 0.973, 8.795], [10.21, 8.241, 24.264], [4.968, 10.594, 20.944], [5.115, 2.398, 17.218], [6.71, 2.993, 24.266], [1.56, 2.973, 20.359], [1.463, 4.286, 24.638], [3.21, 1.518, 22.876], [3.167, 8.081, 18.834], [10.208, 9.492, 22.68], [3.21, 2.992, 24.264], [6.437, 3.854, 17.28], [10.303, 9.313, 20.52], [8.402, 2.871, 20.96], [10.117, 4.046, 20.528], [8.46, 1.847, 24.69], [3.21, 6.769, 22.878], [6.711, 6.768, 22.878], [8.458, 9.536, 24.638], [8.46, 5.656, 23.165], [9.938, 2.696, 18.987], [10.211, 6.77, 22.874], [1.459, 1.845, 24.688], [3.263, 3.996, 20.666], [3.361, 4.124, 15.491], [10.176, 0.214, 19.076], [8.461, 1.386, 19.568], [3.21, 8.242, 24.265], [4.959, 1.846, 24.69], [10.374, 7.879, 18.893], [10.341, 5.521, 19.109], [10.209, 1.519, 22.877], [3.134, 5.59, 19.418], [4.785, 8.133, 20.746], [4.96, 7.096, 24.69], [6.488, 7.031, 16.026], [6.709, 9.491, 22.681], [10.209, 4.243, 22.684], [4.898, 8.184, 15.404], [6.701, 9.112, 20.617], [1.222, 1.676, 18.758], [6.711, 8.241, 24.265], [1.437, 10.618, 21.061], [3.042, 0.709, 19.126], [4.956, 4.286, 24.638], [8.456, 4.288, 24.64], [1.56, 8.105, 20.713], [6.71, 1.519, 22.878], [5.847, 3.428, 13.774], [8.462, 7.095, 24.69], [4.96, 0.405, 23.165], [6.712, 7.144, 19.707], [1.329, 5.48, 21.03], [3.21, 4.242, 22.68], [5.117, 1.253, 18.83], [6.79, 4.168, 20.4], [1.458, 0.406, 23.163], [5.035, 5.382, 21.095], [4.96, 5.656, 23.166], [4.959, 9.536, 24.638], [8.458, 0.407, 23.165], [6.709, 4.241, 22.682], [8.637, 1.007, 13.75], [3.172, 9.602, 20.529], [1.458, 9.536, 24.636], [1.94, 8.819, 16.48], [8.48, 5.455, 20.998], [3.21, 9.49, 22.681], [10.21, 2.992, 24.266], [7.164, 4.749, 13.218], [1.459, 5.656, 23.166], [1.458, 7.096, 24.69], [0.891, 0.776, 16.782], [0.817, 9.949, 15.835], [3.871, 8.612, 16.936], [10.398, 6.841, 12.936], [3.96, 3.14, 14.044], [1.662, 4.739, 16.37], [7.987, 7.241, 17.399], [1.92, 6.234, 17.4], [1.412, 6.684, 19.396], [7.976, 6.014, 14.819], [8.597, 8.16, 20.538], [8.482, 10.578, 21.093], [4.623, 10.135, 17.437], [10.216, 4.938, 16.382], [8.602, 6.693, 19.096], [1.717, 3.248, 17.519], [1.641, 10.325, 14.368], [6.828, 10.469, 19.097], [9.952, 9.438, 12.779], [1.437, 5.411, 14.517], [5.773, 5.308, 16.064], [4.805, 6.663, 19.45], [5.515, 4.926, 18.777], [8.739, 9.944, 13.884], [6.893, 2.547, 18.963], [7.913, 4.858, 18.711], [9.617, 9.531, 15.435], [4.728, 2.793, 20.26], [5.21, 7.345, 17.667]]}, "run_times": ["melt and quench of 2 cells with the learned potential PET-MAD, 64 runs (172 atoms): 2,149 to 5,078 s each on 4 vCPUs (AMD EPYC, Intel Xeon).", "r²SCAN relaxation, 128 runs (172 atoms): 144 to 738 s each on 16 vCPUs (AMD EPYC, Intel Xeon).", "HSE06 single point, 4 runs (172 atoms): 580 to 1,245 s each on 16 vCPUs (AMD EPYC, Intel Xeon)."]}